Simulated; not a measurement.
{"formula": "Ta4CoNi", "space_group": "P4/mcc", "property": "orbital make-up of the electronic states", "method": {"name": "r²SCAN, with Löwdin's projections of the states", "program": "our DFT code", "known_error": "In our tests on 61 crystals, our DFT code and VASP agreed within 0.05 eV on a centre and 1 point on a share nine times in ten, but another choice of orbitals often changes a share by 10 to 60% of itself, and typically moves a centre by 0.1 eV, or by 0.3 for an early metal's d and 0.7 for a metal's p."}, "notes": ["Our DFT code projects the states on free atoms' orbitals, made orthogonal by Löwdin's method, and our own script averages over energy, so counts and shares are approximate.", "A shell's centre is the mean energy of the middle 80% of its filled states, over all its element's atoms, and its marks are the means around their 10% and 90% points. Its count includes its share of the bonds, so a formally empty shell has one too.", "Energies are from the Fermi level, and states are counted down to −12 eV, or −17 for Ta 5d. A shell may have gaps between its marks, so its centre is a mean and needn't be a level. Weight in a distant band can pull a mark far out, and the centre too.", "Densities of states are of both spins, and are converged to about 5%, except beside narrow peaks and in dips. Those at the Fermi level are averaged over about 0.1 eV, so beside a steep edge they take in its tail.", "The rest of the states lies in shells that aren't named, such as most elements' outer s, or in no orbital, as between the atoms. Most metals' empty p shells aren't projected on, so their neighbours' counts and shares take in part of that weight.", "These states are calculated without spin–orbit coupling, which would split Ta 5d."], "structure": {"cell": {"a": 6.137, "c": 4.901}, "sites": [["Ta", "8m", 0.1574, 0.337, 0], ["Co", "2a", 0, 0, 0.25], ["Ni", "2c", 0.5, 0.5, 0.25]], "relaxed_in": "r²SCAN", "starting_structure": "a calculated one from the Alexandria database"}, "values": {"filled_shells": {"Ta 5d": {"electrons_per_atom": 4.0, "centre_eV": -2.26, "lower_mark_eV": -4.6, "upper_mark_eV": -0.5}, "Co 3d": {"electrons_per_atom": 7.8, "centre_eV": -2.26, "lower_mark_eV": -3.8, "upper_mark_eV": -0.8}, "Ni 3d": {"electrons_per_atom": 8.7, "centre_eV": -2.83, "lower_mark_eV": -4.2, "upper_mark_eV": -1.4}}, "states_at_the_fermi_level_per_eV_per_atom": 0.98, "mean_states_per_eV_per_atom_in_ranges_from_the_fermi_level": {"−1.5 to 0 eV": 1.14, "−0.3 to 0 eV": 0.81, "0 to 0.3 eV": 0.92, "0 to 1.5 eV": 0.81}, "shares_at_the_fermi_level_percent": {"Ta 5d": 63, "Co 3d": 11, "Ni 3d": 6, "the rest": 19}, "states_at_the_fermi_level_per_eV_per_atom_of_its_element": {"Ta 5d": 0.93, "Co 3d": 0.65, "Ni 3d": 0.38}}, "ground_state": {"method": "r²SCAN", "program": "our DFT code", "energy_above_hull_meV_per_atom": 0, "magnetic_order": "none"}, "notes_on_the_results": {"notes": ["Within 1.5 eV of the Fermi level the density of states, per eV and atom and averaged over about 0.1 eV, is highest (1.63) at −1.05 eV. Within 1.5 eV of the Fermi level it is lowest (0.63) at +0.40 eV."]}, "run_times": {"this_property": ["Our DFT code, r²SCAN single point with density of states (12 atoms, 252 k-points, 1,694-point k-mesh for the density of states): 17 s on 16 vCPUs (AMD EPYC)."]}}